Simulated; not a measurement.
{"formula": "AgC3N2H6S", "space_group": "P-1", "property": "Seebeck coefficient against doping and temperature", "of": {"carriers": "holes"}, "method": {"name": "Boltzmann equation at a constant relaxation time, on r²SCAN's bands with spin–orbit coupling and without rVV10", "program": "The DFT code and BoltzTraP2 26.3.1", "known_error": "In our only tests with gaps over 1 eV in r²SCAN, on three oxides and TiCoSb, whose gaps reach 2.2 eV, it fell short of all 14 measured coefficients, typically by a third."}, "notes": ["BoltzTraP2 interpolated the bands from 214 k-points that symmetry leaves distinct, and misses further points near the edges by about 1 meV.", "Each mass is that of one parabolic band with as many holes and the same conductivity or Seebeck coefficient.", "The values without an axis are for grains of all orientations side by side. In so low a symmetry the axes are the conductivity's principal ones, which are found anew at each doping and temperature.", "While one sign of carrier conducts, the coefficient depends on how the relaxation time changes with energy, and not on its length. The second set of values has scattering in proportion to the density of states, which in doped crystals missed measurements by more, nearly always falling short, and sometimes had the wrong sign.", "Doping only moves the Fermi level in the static crystal's bands, which is crude at 10²¹ per cm³. Phonon drag and polarons are left out, and whether the crystal can be so doped or so heated isn't calculated.", "The remaining notes are on the crystal's structure and ground state.", "r²SCAN+rVV10 puts Cu's and Ag's filled d levels too high, so such a compound's gap is typically 0.6 to 1.1 eV too narrow, and can close."], "caution": "Some of these results are doubtful; see the notes after them.", "structure": {"cell": {"a": 5.909, "b": 6.994, "c": 7.371, "alpha": 73.72, "beta": 70.31, "gamma": 81.85}, "sites": [["Ag", "2i", 0.0287, 0.1491, 0.1051], ["C", "2i", 0.3915, 0.7541, 0.1337], ["C", "2i", 0.4621, 0.0629, 0.4116], ["C", "2i", 0.4997, 0.7169, 0.6337], ["N", "2i", 0.2424, 0.6766, 0.6912], ["N", "2i", 0.3988, 0.2592, 0.9345], ["H", "2i", 0.1904, 0.7002, 0.5679], ["H", "2i", 0.2215, 0.5295, 0.7613], ["H", "2i", 0.2708, 0.0466, 0.4383], ["H", "2i", 0.3956, 0.3421, 0.4953], ["H", "2i", 0.4381, 0.9907, 0.7216], ["H", "2i", 0.4358, 0.3632, 0.242], ["S", "2i", 0.0977, 0.7668, 0.2354]], "relaxed_in": "r²SCAN+rVV10", "starting_structure": "a measured one from the Crystallography Open Database"}, "values": {"net_doping_per_cm3": [1e+18, 1e+19, 1e+20, 1e+21], "seebeck_coefficient_microvolt_per_K": {"300 K": [701, 503, 307, 124], "600 K": [771, 572, 374, 179], "900 K": [802, 603, 405, 206]}, "seebeck_coefficient_with_scattering_by_density_of_states_microvolt_per_K": {"300 K": [657, 459, 267, 120], "600 K": [760, 562, 366, 179], "900 K": [795, 596, 398, 200]}, "seebeck_coefficient_by_axis_microvolt_per_K": {"best conducting": {"300 K": [719, 521, 325, 141], "600 K": [786, 588, 389, 191], "900 K": [810, 612, 413, 212]}, "second": {"300 K": [662, 464, 265, 70], "600 K": [717, 519, 320, 125], "900 K": [758, 560, 362, 171]}, "third": {"300 K": [704, 506, 308, 109], "600 K": [768, 569, 371, 178], "900 K": [806, 608, 410, 210]}}, "conductivity_over_relaxation_time_1e18_per_ohm_m_s": {"300 K": [0.0062, 0.062, 0.61, 5.5], "600 K": [0.0054, 0.054, 0.54, 5.1], "900 K": [0.005, 0.05, 0.49, 4.8]}, "conductivity_over_relaxation_time_by_axis_1e18_per_ohm_m_s": {"best conducting": {"300 K": [0.011, 0.11, 1.1, 11], "600 K": [0.011, 0.11, 1.1, 11], "900 K": [0.011, 0.11, 1.1, 11]}, "second": {"300 K": [0.0054, 0.053, 0.51, 3.3], "600 K": [0.0031, 0.031, 0.3, 2.3], "900 K": [0.0023, 0.023, 0.22, 1.9]}, "third": {"300 K": [0.0019, 0.019, 0.19, 1.7], "600 K": [0.0016, 0.016, 0.16, 1.5], "900 K": [0.0015, 0.015, 0.15, 1.4]}}, "fermi_level_below_the_valence_band_top_eV": {"300 K": [-0.15, -0.09, -0.03, 0.05], "600 K": [-0.35, -0.23, -0.11, 0.03], "900 K": [-0.57, -0.39, -0.21, -0.01]}, "conductivity_mass_in_electron_masses": {"300 K": [4.5, 4.5, 4.6, 5.1], "600 K": [5.2, 5.2, 5.3, 5.5], "900 K": [5.7, 5.7, 5.7, 5.9]}, "seebeck_mass_in_electron_masses": {"300 K": [5.0, 5.0, 5.0, 4.7], "600 K": [4.3, 4.3, 4.3, 4.0], "900 K": [3.6, 3.6, 3.6, 3.4]}, "highest_power_factor_over_relaxation_time_1e10_W_per_m_K2_s": {"300 K": 9.0, "600 K": 16, "900 K": 20}, "doping_at_that_power_factor_per_cm3": {"300 K": 6e+20, "600 K": 1e+21, "900 K": 1e+21}, "seebeck_coefficient_at_that_power_factor_microvolt_per_K": {"300 K": 167, "600 K": 179, "900 K": 206}, "gap_of_these_bands_eV": 3.44}, "ground_state": {"method": "r²SCAN+rVV10", "program": "dft", "energy_above_hull_meV_per_atom": 168, "magnetic_order": "none"}, "notes_on_the_results": {"notes": ["The bands have a gap of 3.44 eV, against a gap of 3.46 eV without spin–orbit coupling.", "Within 0.3 eV of their top, the valence bands have maxima at the zone-boundary point k = (0.5, 0, 0) (one valley) and at the zone-boundary point k = (0.5, 0, 0) (one valley, 0.16 eV lower). Here k is in the reciprocal axes of the conventional cell. Valleys with a barrier of under 15 meV between them count as one.", "The highest power factor is sought among the dopings of 10¹⁷ to 10²¹ per cm³ that give the coefficient the carriers' own sign, and leave the Fermi level within 0.5 eV of the gap. At 600 and 900 K it is still rising at one of those limits.", "The remaining notes are on the crystal's structure and ground state.", "Its volume ends 6% smaller than in the measured structure from which it began. The calculation leaves out thermal and zero-point expansion."]}, "run_times": {"this_property": ["r²SCAN single point (26 atoms, 36 k-points): 14 s on 4 vCPUs (AMD EPYC).", "r²SCAN single point (26 atoms, 175 k-points): 17 s on 16 vCPUs (AMD EPYC).", "r²SCAN single point with band energies, 2 runs (26 atoms, 36 k-points): 8 s (bands at 156 k-points) and 10 s (bands at 59 k-points) on 16 vCPUs (AMD EPYC).", "r²SCAN+SOC single point with band energies, 2 runs (26 atoms, 36 k-points): 31 s (bands at 88 k-points) and 46 s (bands at 166 k-points) on 16 vCPUs (AMD EPYC).", "BoltzTraP2, band interpolation and Boltzmann transport (26 atoms, 10 bands, 214 irreducible k-points): 4 s on 4 vCPUs (Intel Xeon).", "BoltzTraP2, band interpolation and search for valleys (26 atoms, 10 bands, 214 irreducible k-points): 2 s on 4 vCPUs (Intel Xeon).", "Together these used 31 vCPU-minutes."]}}